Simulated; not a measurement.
{"formula": "Sr2Pt7AlP3", "space_group": "I-4m2", "property": "orbital make-up of the electronic states", "method": {"name": "r²SCAN, with Löwdin's projections of the states", "program": "our DFT code", "known_error": "In our tests on 61 crystals, our DFT code and VASP agreed within 0.05 eV on a centre and 1 point on a share nine times in ten, but another choice of orbitals often changes a share by 10 to 60% of itself, and typically moves a centre by 0.1 eV, or by 0.3 for an early metal's d and 0.7 for a metal's p."}, "notes": ["Our DFT code projects the states on free atoms' orbitals, made orthogonal by Löwdin's method, and our own script averages over energy, so counts and shares are approximate.", "A shell's centre is the mean energy of the middle 80% of its filled states, over all its element's atoms, and its marks are the means around their 10% and 90% points. Its count includes its share of the bonds, so a formally empty shell has one too.", "Energies are from the Fermi level, and states are counted down to −12 eV, or −17 for Al 3p and P 3p. A shell may have gaps between its marks, so its centre is a mean and needn't be a level. Weight in a distant band can pull a mark far out, and the centre too.", "Densities of states are of both spins, and are converged to about 5%, except beside narrow peaks and in dips. Those at the Fermi level are averaged over about 0.1 eV, so beside a steep edge they take in its tail.", "The rest of the states lies in shells that aren't named, such as most elements' outer s, or in no orbital, as between the atoms. Most metals' empty p shells aren't projected on, so their neighbours' counts and shares take in part of that weight.", "The empty d shell of Sr is projected on for the shares, and not for the counts.", "The d shell of Sr is wide enough to take in part of the neighbours' states, so its weight at the Fermi level can be too high.", "These states are calculated without spin–orbit coupling, which would split Pt 5d."], "values": {"filled_shells": {"Pt 5d": {"electrons_per_atom": 9.0, "centre_eV": -3.79, "lower_mark_eV": -6.3, "upper_mark_eV": -1.7}, "Al 3p": {"electrons_per_atom": 2.1, "centre_eV": -5.02, "lower_mark_eV": -7.8, "upper_mark_eV": -1.7}, "P 3p": {"electrons_per_atom": 3.8, "centre_eV": -4.63, "lower_mark_eV": -7.2, "upper_mark_eV": -0.8}}, "states_at_the_fermi_level_per_eV_per_atom": 0.33, "mean_states_per_eV_per_atom_in_ranges_from_the_fermi_level": {"−1.5 to 0 eV": 0.44, "−0.3 to 0 eV": 0.34, "0 to 0.3 eV": 0.38, "0 to 1.5 eV": 0.32}, "shares_at_the_fermi_level_percent": {"Pt 5d": 54, "P 3p": 23, "Sr 4d": 7, "Al 3p": 2, "the rest": 13}, "states_at_the_fermi_level_per_eV_per_atom_of_its_element": {"Sr 4d": 0.16, "Pt 5d": 0.33, "Al 3p": 0.1, "P 3p": 0.33}}, "structure": {"cell": {"a": 4.082, "c": 27.087}, "sites": [["Sr", "4e", 0, 0, 0.3351], ["Pt", "2a", 0, 0, 0], ["Pt", "4e", 0, 0, 0.2062], ["Pt", "4f", 0, 0.5, 0.0687], ["Pt", "4f", 0, 0.5, 0.5707], ["Al", "2b", 0, 0, 0.5], ["P", "2c", 0, 0.5, 0.25], ["P", "4e", 0, 0, 0.1192]], "relaxed_in": "r²SCAN", "starting_structure": "a calculated one, made by putting other elements into a structure from the Materials Project or the Crystallography Open Database and relaxing it with the learned potential PET-OMat"}, "ground_state": {"method": "r²SCAN", "program": "our DFT code", "energy_above_hull_meV_per_atom": 7, "magnetic_order": "none"}, "notes_on_the_results": {"notes": ["Within 1.5 eV of the Fermi level the density of states, per eV and atom and averaged over about 0.1 eV, is highest (0.68) at −1.35 eV. Within 1.5 eV of the Fermi level it is lowest (0.26) at +1.35 eV."]}, "run_times": {"this_property": ["Our DFT code, r²SCAN single point with density of states, 2 runs (13 atoms, 9×9×9 k-mesh, 16×16×16 k-mesh for the density of states): 89 s to 1.8 min each on 16 vCPUs (AMD EPYC).", "Of these, the runs added for the analysis of the shells (methods run: r²SCAN) used 24 vCPU-minutes.", "Of these, the runs added for the analysis of the Fermi level (methods run: r²SCAN) used 29 vCPU-minutes.", "A calculation may also rest on runs that weren't added for it."]}}